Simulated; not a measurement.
{"formula": "LiGaNpCl6", "space_group": "P4_2nm", "property": "orbital make-up of the electronic states", "method": {"name": "r²SCAN+U (U = 1 eV on Np), with Löwdin's projections of the states", "program": "dft", "known_error": "We haven't tested it with a U on an f shell, and without a U another choice of orbitals often changes a share by 10 to 60% of itself, and typically moves a centre by 0.1 eV, or by 0.3 for an early metal's d and 0.7 for a metal's p."}, "notes": ["The DFT code projects the states on free atoms' orbitals, made orthogonal by Löwdin's method, and our own script averages over energy, so counts and shares are approximate.", "A shell's centre is the mean energy of the middle 80% of its filled states, over all its element's atoms, and its marks are the means around their 10% and 90% points. Its count includes its share of the bonds, so a formally empty shell has one too.", "Energies are from the valence-band top, and states are counted down to −12 eV, or −17 for Ga 4s, Ga 4p, Np 6d and Cl 3p. A shell may have gaps between its marks, so its centre is a mean and needn't be a level. Weight in a distant band can pull a mark far out, and the centre too.", "The U lowers the filled states of the shell that it acts on and raises the empty ones, so these figures depend on its size.", "In reality the 5f states of Np are much changed by spin–orbit coupling and by correlation, which are left out, so their figures are only a rough guide.", "The shares of the highest filled and the lowest empty state are means over any states that are degenerate with them. Those within 0.3 eV can differ, since a flatter band nearby can outweigh that state.", "The rest of the states lies in shells that aren't named, such as most elements' outer s, or in no orbital, as between the atoms. Most metals' empty p shells aren't projected on, so their neighbours' counts and shares take in part of that weight.", "The d shell of Np is wide enough to take in part of the neighbours' states, so its weight in the filled states can be too high.", "The remaining notes are on the crystal's structure and ground state.", "The ground state's moments on neptunium are the spins alone, without the orbital moments that spin–orbit coupling brings. The real moments on neptunium, and their order, may be quite different, or they may vanish.", "r²SCAN+U can choose the wrong magnetic order, or give one to a crystal that really has none."], "caution": "The crystal's structure or ground state is in some doubt; see the notes after the results.", "values": {"filled_shells": {"Ga 4s": {"electrons_per_atom": 1.9, "centre_eV": -2.33, "lower_mark_eV": -4.9, "upper_mark_eV": -0.1}, "Ga 4p": {"electrons_per_atom": 0.8, "centre_eV": null, "lower_mark_eV": null, "upper_mark_eV": -2.2}, "Np 6d": {"electrons_per_atom": 2.1, "centre_eV": null, "lower_mark_eV": null, "upper_mark_eV": -2.4}, "Np 5f": {"electrons_per_atom": 3.8, "centre_eV": -1.82, "lower_mark_eV": -2.8, "upper_mark_eV": -1.1}, "Cl 3p": {"electrons_per_atom": 5.4, "centre_eV": -2.66, "lower_mark_eV": -3.9, "upper_mark_eV": -1.6}}, "shares_within_0.3_eV_of_the_valence_band_top_percent": {"Ga 4s": 46, "Cl 3p": 41, "Np 5f": 6, "Np 6d": 3, "the rest": 3}, "shares_within_0.3_eV_of_the_conduction_band_bottom_percent": {"Np 5f": 84, "Cl 3p": 13, "Ga 4s": 1, "the rest": 2}, "shares_of_the_highest_filled_state_percent": {"Cl 3p": 42, "Ga 4s": 42, "Np 5f": 10, "Np 6d": 2, "the rest": 4}, "shares_of_the_lowest_empty_state_percent": {"Np 5f": 87, "Cl 3p": 11, "Np 6d": 1, "the rest": 2}, "other_spins_edge_below_the_valence_band_top_eV": 0.01, "other_spins_edge_above_the_conduction_band_bottom_eV": 0.72, "top_and_bottom_have_opposite_spins": false}, "structure": {"cell": {"a": 6.452, "c": 12.163}, "sites": [["Li", "2a", 0, 0, 0], ["Ga", "2a", 0, 0, 0.3336], ["Np", "2a", 0, 0, 0.6715], ["Cl", "4c", 0.183, 0.183, 0.8388], ["Cl", "4c", 0.2065, 0.2065, 0.5219], ["Cl", "4c", 0.2128, 0.2128, 0.1563]], "relaxed_in": "r²SCAN+U (U = 1 eV on Np)", "starting_structure": "a calculated one from the Alexandria database"}, "ground_state": {"method": "r²SCAN+U", "program": "dft", "energy_above_hull_meV_per_atom": 200, "magnetic_order": "ferromagnetic", "kind_of_order_is_decided_in_this_method": false}, "notes_on_the_results": {"notes": ["Part of Ga 4p lies far down, among the s bands, which pull its lower mark down to −14.8 eV, and can pull its centre too, which comes out at −5.21 eV, so neither is given as a value.", "Part of Np 6d lies far down, among the s bands, which pull its lower mark down to −14.9 eV, and can pull its centre too, which comes out at −5.45 eV, so neither is given as a value.", "The remaining notes are on the crystal's structure and ground state.", "The magnetic order is undecided, since the lowest states are too close to rank with confidence.", "The electrons with a U may settle in several states, and this is the lowest that a search found in this cell."]}, "run_times": {"this_property": ["r²SCAN+U single point with density of states (18 atoms, 48 k-points, 405-point k-mesh for the density of states, spin-polarised): 2.3 min on 16 vCPUs (Intel Xeon)."]}}